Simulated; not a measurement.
{"formula": "K2TiTeS2", "space_group": "Cmcm", "property": "band gap under pressure", "method": {"name": "r²SCAN+rVV10, from cells of slightly less and more volume with the shape and atoms relaxed, at 0 K", "program": "dft", "known_error": "In our tests of r²SCAN on nine mostly stiff crystals without moments, the gap's dE/d ln V was on average 1.0 eV from the measured one and its dE/dP 7 meV per GPa, though a soft crystal's error per GPa can be many times that."}, "notes": ["The slopes leave out spin–orbit coupling, which can change them.", "The remaining notes are on the crystal's structure and ground state.", "Without spin–orbit coupling, a narrow gap in r²SCAN+rVV10 of a compound of Sb, Te, Hg or Tl can be too wide as well as too narrow."], "caution": "Some of these results are doubtful; see the notes after them.", "structure": {"cell": {"a": 11.417, "b": 9.131, "c": 6.497}, "sites": [["K", "8g", 0.1687, 0.1876, 0.25], ["Ti", "4c", 0, 0.5703, 0.25], ["Te", "4c", 0, 0.8532, 0.25], ["S", "8e", 0.3577, 0, 0]], "relaxed_in": "r²SCAN+rVV10", "starting_structure": "a calculated one, made by putting other elements into a structure from the Materials Project or the Crystallography Open Database and relaxing it with the learned potential PET-OMat"}, "values": {"gap_slope_with_pressure_meV_per_GPa": -39.3, "gap_slope_with_log_volume_eV": 0.99, "least_direct_gap_slope_with_log_volume_eV": 0.99, "hydrostatic_bulk_modulus_GPa": 25.2}, "ground_state": {"method": "r²SCAN+rVV10", "program": "dft", "energy_above_hull_meV_per_atom": 0, "band_gap_eV": 0.88, "band_gap_with_spin_orbit_eV": 0.85, "magnetic_order": "none"}, "notes_on_the_results": {"notes": ["With 2% less and more volume (steps of 0.02 in ln V), and the shape and atoms relaxed, the pressure changes by +0.53 and −0.48 GPa, which is a bulk modulus of 25.2 GPa. Each 1% of volume changes a by 0.54%, b by 0.27% and c by 0.19%.", "The r²SCAN+rVV10 gap changes by −20 meV when squeezed and by +19 meV when stretched, so dE/d ln V is 0.99 eV and dE/dP is −39.3 meV per GPa.", "The gap stays direct, so the least direct gap has nearly the same slope.", "A slope of under 1 eV in the volume is within the method's error, so even its sign is unsure."]}, "run_times": {"this_property": ["r²SCAN+rVV10 relaxation in a fixed cell, 6 runs (12 atoms, 120 k-points): from 5 s (1 step) to 17 s (5 steps) on 16 vCPUs, summing to 62 s.", "r²SCAN+rVV10 single point with band energies, 3 runs (12 atoms, bands at 52 k-points): from 4 s (72 k-points) to 15 s (105 k-points) on 16 vCPUs, summing to 29 s.", "Together these used 24 vCPU-minutes."]}}